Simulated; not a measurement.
{"formula": "Cs2K5O2Cl3", "space_group": "I4/mmm", "property": "band gap", "method": {"name": "HSE06, without phonons or spin–orbit coupling, but for the values that name the coupling", "program": "dft", "known_error": "In our tests on 150 semiconductors to which it gave 1 to 4 eV, HSE06 missed the measured gap by 0.3 eV on average, and was up to about 1 eV too narrow in ionic ones."}, "structure": {"cell": {"a": 5.119, "c": 27.09}, "sites": [["Cs", "4e", 0, 0, 0.1941], ["K", "2a", 0, 0, 0], ["K", "8g", 0, 0.5, 0.0921], ["O", "4e", 0, 0, 0.0951], ["Cl", "2b", 0, 0, 0.5], ["Cl", "4e", 0, 0, 0.3299]], "relaxed_in": "r²SCAN+rVV10", "starting_structure": "a calculated one from the Alexandria database"}, "values": {"band_gap_eV": 2.47, "gap_type": "direct", "valence_top_at": "Γ", "conduction_bottom_at": "Γ", "least_direct_gap_eV": 2.47, "band_gap_with_spin_orbit_eV": 2.46}, "ground_state": {"method": "r²SCAN+rVV10", "program": "dft", "energy_above_hull_meV_per_atom": 18, "band_gap_eV": 1.55, "magnetic_order": "none"}, "notes_on_the_results": {"notes": ["The gap with spin–orbit coupling is HSE06's, less the 0.01 eV that the coupling takes from the gap in r²SCAN on this structure."]}, "run_times": {"this_property": ["HSE06 single point with band energies (12 atoms, 25 k-points, bands at 4 k-points): 10 s on 16 vCPUs (AMD EPYC).", "r²SCAN single point, 2 runs (12 atoms): 13 s (25 k-points) and 21 s (100 k-points) on 4 vCPUs (Intel Xeon).", "r²SCAN single point with band energies, 2 runs (12 atoms, 25 k-points): 9 s (bands at 3 k-points) and 18 s (bands at 31 k-points) on 4 vCPUs (Intel Xeon).", "r²SCAN+SOC single point with band energies (12 atoms, 25 k-points, with a search for the band edges over many further k-points): 8 s on 16 vCPUs (AMD EPYC).", "Together these used 8.9 vCPU-minutes.", "Of these, the runs added for a study of the band edges with spin–orbit coupling (methods run: r²SCAN, r²SCAN+SOC) used 6.2 vCPU-minutes.", "A calculation may also rest on runs that weren't added for it."]}}